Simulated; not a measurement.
{"formula": "LiSrNb2O6F", "space_group": "I-4m2", "property": "relaxed structure and formation energy", "method": {"name": "r²SCAN", "program": "dft", "known_error": "On oxides and halides in our tests, it missed measured formation enthalpies by 0.07 eV per atom and volumes by 1% on average. Its competing phases and elements may have used any of our builds. Put on one zero, their energies agreed within 0.13 meV per atom in nine of ten, but about one magnetic run in fifty ended in another state."}, "notes": ["A learned potential took the relaxation's first steps, and DFT finished it. No distortion of lower symmetry was looked for, except any that an order of spins or orbitals brings, so the crystal may be unstable against one.", "The hull is built from a list of measured and predicted phases of these elements, in the same method. Most of those were relaxed by a learned potential and then loosely by DFT, which in a few left the potential's cell as it was.", "In our tests the cohesive energies of 22 transition metals missed by 0.4 eV per atom on average, and a compound carries its elements' errors in proportion.", "A label such as O1 counts that element's sites, in the structure's order.", "The relaxed crystal is itself among the listed phases, one from the Materials Project.", "The gap in r²SCAN is typically 20 to 30% too narrow, by our tests."], "values": {"formation_energy_eV_per_atom": -3.097, "energy_above_hull_meV_per_atom": 41, "cohesive_energy_eV_per_atom": 6.2, "band_gap_eV": 2.39, "gap_is_direct": false, "least_direct_gap_eV": 3.16, "density_g_per_cm3": 4.41, "volume_Å3_per_atom": 13.52, "magnetic_order": "none", "dimensions_of_bonding": 3, "is_polar": false, "nearest_neighbours_Å": {"Nb–O": 1.77, "Li–O": 2.11, "Nb–F": 2.42, "Sr–O": 2.69}, "neighbours": {"Li": "4 O at 2.11 Å [LiO₄, with angles of 100 and 130°]", "Sr": "8 O (4 at 2.69 and 4 at 2.71 Å) and 4 F at 2.71 Å [SrO₈F₄ cuboctahedron]", "Nb": "5 O (1 at 1.77, 2 at 1.98 and 2 at 1.99 Å) and 1 F at 2.42 Å [NbO₅F octahedron, uneven bonds, angles 74 to 106°]", "O1 and O2": "2 Nb at 1.98 to 1.99 Å (149 to 151° apart) and 2 Sr at 2.69 to 2.71 Å", "O3": "1 Nb at 1.77 Å and 2 Li at 2.11 Å", "F": "2 Nb at 2.42 Å (180° apart) and 4 Sr at 2.71 Å"}, "shortest_distances_of_other_pairs_Å": {"Li–Nb": 3.27, "Sr–Nb": 3.63, "Li–Li": 3.83, "Sr–Sr": 3.83, "Nb–Nb": 3.83}, "lowest_mixture_of_other_formulas": [{"formula": "SrNb2O6", "space_group": "P2_1/c", "share_of_atoms": 0.818, "formation_energy_eV_per_atom": -3.131, "structure_is_from": "the Materials Project"}, {"formula": "LiF", "space_group": "Fm-3m", "share_of_atoms": 0.182, "formation_energy_eV_per_atom": -3.171, "structure_is_from": "the Materials Project"}], "energy_above_that_mixture_meV_per_atom": 41}, "structure": {"cell": {"a": 3.827, "c": 20.312}, "sites": [["Li", "2a", 0, 0, 0], ["Sr", "2c", 0, 0.5, 0.25], ["Nb", "4f", 0, 0.5, 0.6307], ["O", "4e", 0, 0, 0.1553], ["O", "4e", 0, 0, 0.3429], ["O", "4f", 0, 0.5, 0.5437], ["F", "2d", 0, 0.5, 0.75]], "relaxed_in": "r²SCAN", "before_relaxation": {"source": "a calculated one from the Materials Project", "space_group": "I-4m2", "cell": {"a": 3.875, "c": 20.893}, "sites": [["Li", "2a", 0, 0, 0], ["Sr", "2c", 0, 0.5, 0.25], ["Nb", "4f", 0, 0.5, 0.6322], ["O", "4e", 0, 0, 0.1571], ["O", "4e", 0, 0, 0.3418], ["O", "4f", 0, 0.5, 0.5459], ["F", "2d", 0, 0.5, 0.75]]}}, "notes_on_the_results": {"notes": ["Through its 4 O, Li shares corners with 4 Li (Li–O–Li 130°) and 4 Nb. Through its 8 O and 4 F, Sr shares faces with 4 Sr and 8 Nb, and corners with 4 Sr. Through its 5 O and 1 F, Nb shares faces with 4 Sr, and corners with 2 Li and 5 Nb (Nb–O/F–Nb 149 to 180°).", "The formation energy is relative to bcc Li, fcc Sr (ferromagnetic in r²SCAN, unlike the real metal; the moments lower that metal by about 8 meV per Sr atom), bcc Nb, O₂ molecules and F₂ molecules.", "Learned potentials relaxed some other structures of this formula and put them higher, and DFT didn't calculate them. The nearest is in space group Pc, and is estimated to lie about 125 meV per atom higher.", "No moments survive from a start with parallel spins.", "The band gap is indirect, from the zone-boundary point k = (0.5, 0.5, 0) to Γ. The least direct gap lies at Γ. Here k is in the reciprocal axes of the conventional cell."]}, "run_times": {"relaxation_and_ground_state": ["r²SCAN single point, 2 runs (11 atoms): 13 s (256 k-points) and 16 s (72 k-points, spin-polarised) on 4 vCPUs (Intel Xeon).", "r²SCAN relaxation (11 atoms, 72 k-points, 5 steps): 17 s on 4 vCPUs (Intel Xeon).", "r²SCAN single point with band energies, 2 runs (11 atoms, 72 k-points): 9 s (bands at 16 k-points) and 14 s (bands at 62 k-points) on 4 vCPUs (Intel Xeon).", "Together these used 4.6 vCPU-minutes."]}}